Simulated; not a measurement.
{"pair": "Cl–V", "atomic_numbers": [17, 23], "series": ["Short-range repulsion between Cl and another atom", "Short-range repulsion between V and another atom"], "about": "The energy of two neutral atoms as they're pushed together, over that of the separate atoms in the same method. It sets how an ion scatters and slows in plasma etching, sputtering and implantation. Each value is that of the lowest electronic state found with the nuclei at rest. A real collision can be too fast to stay in that state, and can eject electrons, and in a solid the neighbours change the last few eV.", "method": "All-electron calculations in PySCF, spin-unrestricted, with scalar relativity (spin-free X2C), Gaussian nuclei, density fitting and no spin–orbit coupling. The basis is Dyall's uncontracted all-electron triple-zeta one, to which we added even-tempered diffuse functions, and d and f functions in its gaps. It has no counterpoise correction. Of the functionals, r²SCAN is the main one, and only ωB97M-V has a term for dispersion.", "search": "At each distance r²SCAN searched the spins and the numbers of filled σ, π, δ and φ orbitals, in the like double-zeta basis, with real orbitals and the symmetry C2v. It moved one electron at a time, tried the neighbouring distances' configurations and orbitals, and tried opposite spins on the two atoms. The other methods ranked up to twelve of its configurations within 2 eV of its lowest, in that basis. Its own lowest few and each of theirs were then run in the triple-zeta basis, where each method gives its lowest. They all start from r²SCAN's orbitals, so they can miss a state that it puts higher or lacks, as where Hartree–Fock would part the two spins further, or slide into another of the same symmetry. No solution's stability was tested, so one may be a saddle point, and too high. For each free atom, up to eight within 2 eV were run in every method. A d-block atom was also run from every high-spin filling of its s and d orbitals, and of their hybrids. Under about 100 eV, Hartree–Fock then made a like search of its own for the pair, and gives the lower of its two results. MP2 and CCSD(T) weren't run on that search's states.", "correlated_methods": "CCSD(T) is unrestricted MP2 in the triple-zeta basis, plus the difference between CCSD(T) and MP2 in the double-zeta one, without its highest empty orbitals. For the pair it's the lowest over the configurations that are lowest in r²SCAN, ωB97M-V or MP2. A run with an amplitude over 0.6 has broken down, and isn't counted, for the pair or for an atom. CCSD(T) also needs the same Hartree–Fock determinant in both bases. So under 100 eV it isn't given where a jump in the difference between their MP2 correlation energies suggests otherwise, as at about 0.2% of points. MP2 and CCSD(T) correlate the outer 36 of the 40 electrons, and are given only at distances where a gap still lies between those and the rest. In MP2 tests of four heavy pairs that freeze shallow shells, that raised the repulsion by up to 4% at 20 to 110 eV, and by up to 16% at a few eV.", "formulas": "ZBL, Kr–C and Molière aren't calculations of this pair. They're the general screened Coulomb formulas that simulators of sputtering and implantation use, with the last two on Firsov's screening length, as in SDTrimSP's manual (Mutzke et al., report IPP 2019-02).", "numerical_checks": "A sample of 89 pairs was searched again, about twice as widely. Atoms with open d shells are the hardest to search, and there is one such atom in 39 of those pairs, and two in 14. Of the sample's 1845 distances, the second search was over 0.05 eV lower at 5 (at worst by 0.08 eV, for Mg–La at 2.2 Å, or 4% of its energy of 2.11 eV), and the first at 4 (at worst by 0.12 eV, for Br–Zr at 2 Å, or 7.1% of its energy of -1.67 eV). At 24 test geometries of 12 pairs, a much finer grid, exact integrals on the same density, and dropping fewer nearly dependent functions each moved r²SCAN's repulsion by at most 0.004 eV, and at most 0.7%.", "lab_check": "This sort of pair hasn't been checked against measurements, which we have only for pairs of noble gases. Pairs of noble gases missed our check against 26 curves of 14 pairs, which were fitted to the scattering of fast beams between 1954 and 1974, and mostly come from one review (Leonas, Sov. Phys. Usp. 15, 266 (1973)). At the middles of those curves, from 0.4 to 78 eV, r²SCAN's closest approach is off by a mean 5.4% (the mark was 5%, the signed mean is +3.7% and the worst 13%), CCSD(T)'s by 5.4% and the ZBL formula's by 9.7%. In its changes between pairs, of a mean 0.61 Å, r²SCAN is off by 21% (the mark was a third), with the right sign in 219 of the 222 over 0.1 Å.", "doubts": ["CCSD(T) puts the free V atom's configuration that is lowest in r²SCAN 0.3 eV over another. So the two methods' curves end in unlike atoms, and r²SCAN's last few eV are less sure, as are the formulas' errors against them.", "Some of these results are doubtful; see the notes after them."], "free_atoms_in_r²SCAN": {"Cl": {"spin": 1, "highest_filled_level_eV": -8.44}, "V": {"spin": 5, "highest_filled_level_eV": -2.8, "spin_in_other_methods": {"ωB97M-V": 3, "Hartree–Fock": 3, "CCSD(T)": 3}}}, "energies_eV": [{"distance_Å": 0.2, "r²SCAN": 7567.6, "LDA": 7550.6, "PBE0": 7564.4, "ωB97M-V": 7568.7, "Hartree–Fock": 7574.5, "MP2": 7565.8, "CCSD(T)": 7567.2, "ZBL": 7467.4, "Kr–C": 7649.3, "Molière": 7390.5}, {"distance_Å": 0.25, "r²SCAN": 4853.5, "LDA": 4837.9, "PBE0": 4851.4, "ωB97M-V": 4854.5, "Hartree–Fock": 4864.9, "MP2": 4854.4, "CCSD(T)": 4856.0, "ZBL": 4658.5, "Kr–C": 4839.5, "Molière": 4748.4}, {"distance_Å": 0.3, "r²SCAN": 3193.6, "LDA": 3181.2, "PBE0": 3191.7, "ωB97M-V": 3194.2, "Hartree–Fock": 3200.8, "MP2": 3192.7, "CCSD(T)": 3194.1, "ZBL": 3072.3, "Kr–C": 3238.2, "Molière": 3254.1}, {"distance_Å": 0.35, "r²SCAN": 2177.4, "LDA": 2167.3, "PBE0": 2175.9, "ωB97M-V": 2177.9, "Hartree–Fock": 2182.8, "MP2": 2175.5, "CCSD(T)": 2176.8, "ZBL": 2111.0, "Kr–C": 2254.0, "Molière": 2334.7}, {"distance_Å": 0.4, "r²SCAN": 1541.3, "LDA": 1532.5, "PBE0": 1540.4, "ωB97M-V": 1542.2, "Hartree–Fock": 1547.2, "MP2": 1539.9, "CCSD(T)": 1541.5, "ZBL": 1497.8, "Kr–C": 1616.1, "Molière": 1731.8}, {"distance_Å": 0.45, "r²SCAN": 1118.2, "LDA": 1109.5, "PBE0": 1117.5, "ωB97M-V": 1119.0, "Hartree–Fock": 1125.3, "MP2": 1117.2, "CCSD(T)": 1119.0, "ZBL": 1090.6, "Kr–C": 1186.3, "Molière": 1316.6}, {"distance_Å": 0.5, "r²SCAN": 831.6, "LDA": 823.2, "PBE0": 831.0, "ωB97M-V": 832.4, "Hartree–Fock": 839.7, "MP2": 831.4, "CCSD(T)": 832.7, "ZBL": 811.3, "Kr–C": 887.8, "Molière": 1019.6}, {"distance_Å": 0.6, "r²SCAN": 494.4, "LDA": 487.9, "PBE0": 494.0, "ωB97M-V": 495.0, "Hartree–Fock": 501.3, "MP2": 493.4, "CCSD(T)": 495.3, "ZBL": 472.2, "Kr–C": 520.9, "Molière": 636.2}, {"distance_Å": 0.7, "r²SCAN": 304.3, "LDA": 299.3, "PBE0": 304.0, "ωB97M-V": 304.8, "Hartree–Fock": 310.7, "MP2": 303.3, "CCSD(T)": 304.9, "ZBL": 289.5, "Kr–C": 321.0, "Molière": 411.5}, {"distance_Å": 0.8, "r²SCAN": 182.6, "LDA": 178.7, "PBE0": 182.6, "ωB97M-V": 183.3, "Hartree–Fock": 188.6, "MP2": 181.3, "CCSD(T)": 183.3, "ZBL": 184.4, "Kr–C": 205.5, "Molière": 272.7}, {"distance_Å": 0.9, "r²SCAN": 110.6, "LDA": 106.8, "PBE0": 110.6, "ωB97M-V": 111.0, "Hartree–Fock": 116.8, "MP2": 107.9, "CCSD(T)": 111.0, "ZBL": 121.0, "Kr–C": 135.5, "Molière": 183.8}, {"distance_Å": 1.0, "r²SCAN": 69.49, "LDA": 66.03, "PBE0": 69.51, "ωB97M-V": 69.82, "Hartree–Fock": 75.06, "MP2": 67.58, "CCSD(T)": 69.82, "ZBL": 81.3, "Kr–C": 91.51, "Molière": 125.5}, {"distance_Å": 1.1, "r²SCAN": 45.68, "LDA": 42.72, "PBE0": 45.82, "ωB97M-V": 46.12, "Hartree–Fock": 50.25, "MP2": 44.88, "CCSD(T)": 46.22, "ZBL": 55.73, "Kr–C": 62.93, "Molière": 86.63}, {"distance_Å": 1.2, "r²SCAN": 29.28, "LDA": 26.52, "PBE0": 29.32, "ωB97M-V": 29.38, "Hartree–Fock": 34.72, "MP2": 28.36, "CCSD(T)": 29.49, "ZBL": 38.86, "Kr–C": 43.91, "Molière": 60.29}, {"distance_Å": 1.3, "r²SCAN": 18.06, "LDA": 15.58, "PBE0": 18.11, "ωB97M-V": 18.1, "Hartree–Fock": 23.06, "MP2": 17.25, "CCSD(T)": 18.22, "ZBL": 27.52, "Kr–C": 31.0, "Molière": 42.25}, {"distance_Å": 1.4, "r²SCAN": 10.48, "LDA": 8.242, "PBE0": 10.53, "ωB97M-V": 10.46, "Hartree–Fock": 15.02, "MP2": 9.932, "CCSD(T)": 10.59, "ZBL": 19.76, "Kr–C": 22.1, "Molière": 29.79}, {"distance_Å": 1.5, "r²SCAN": 5.246, "LDA": 3.32, "PBE0": 5.384, "ωB97M-V": 5.246, "Hartree–Fock": 9.236, "MP2": 5.013, "CCSD(T)": 5.453, "ZBL": 14.37, "Kr–C": 15.87, "Molière": 21.11}, {"distance_Å": 1.6, "r²SCAN": 1.548, "LDA": 0.085, "PBE0": 1.762, "ωB97M-V": 1.737, "Hartree–Fock": 5.008, "MP2": 1.509, "CCSD(T)": 1.976, "ZBL": 10.57, "Kr–C": 11.47, "Molière": 15.03}, {"distance_Å": 1.8, "r²SCAN": -2.548, "LDA": -3.6, "PBE0": -2.371, "ωB97M-V": -2.247, "Hartree–Fock": -0.189, "MP2": -2.115, "CCSD(T)": -2.011, "ZBL": 5.915, "Kr–C": 6.084, "Molière": 7.7}, {"distance_Å": 2.0, "r²SCAN": -4.117, "LDA": -4.888, "PBE0": -3.962, "ωB97M-V": -3.922, "Hartree–Fock": -2.578, "MP2": -3.727, "CCSD(T)": -3.643, "ZBL": 3.436, "Kr–C": 3.276, "Molière": 3.995}], "closest_approach": {"about": "The turning point of a head-on collision with that energy in the centre-of-mass frame, by interpolating each method's energies.", "values": [{"energy_eV": 1, "distance_Å": {"r²SCAN": 1.619, "LDA": 1.567, "PBE0": 1.627, "ωB97M-V": 1.627, "Hartree–Fock": 1.739, "MP2": 1.62, "CCSD(T)": 1.636, "ZBL": 2.501, "Kr–C": 2.394, "Molière": 2.432}, "formulas'_errors_in_%_of_r²SCAN's_distance": {"ZBL": 54.5, "Kr–C": 47.8, "Molière": 50.2}, "of_the_methods_but_Hartree–Fock": {"spread_in_%_of_r²SCAN's_distance": 4.3, "against_ZBL": "all stop the atoms closer together"}}, {"energy_eV": 3, "distance_Å": {"r²SCAN": 1.556, "LDA": 1.508, "PBE0": 1.561, "ωB97M-V": 1.559, "Hartree–Fock": 1.661, "MP2": 1.552, "CCSD(T)": 1.566, "ZBL": 2.052, "Kr–C": 2.029, "Molière": 2.088}, "formulas'_errors_in_%_of_r²SCAN's_distance": {"ZBL": 31.9, "Kr–C": 30.4, "Molière": 34.2}, "of_the_methods_but_Hartree–Fock": {"spread_in_%_of_r²SCAN's_distance": 3.7, "against_ZBL": "all stop the atoms closer together"}}, {"energy_eV": 10, "distance_Å": {"r²SCAN": 1.408, "LDA": 1.372, "PBE0": 1.409, "ωB97M-V": 1.407, "Hartree–Fock": 1.485, "MP2": 1.399, "CCSD(T)": 1.41, "ZBL": 1.619, "Kr–C": 1.643, "Molière": 1.721}, "formulas'_errors_in_%_of_r²SCAN's_distance": {"ZBL": 15.0, "Kr–C": 16.7, "Molière": 22.3}, "of_the_methods_but_Hartree–Fock": {"spread_in_%_of_r²SCAN's_distance": 2.7, "against_ZBL": "all stop the atoms closer together"}}, {"energy_eV": 30, "distance_Å": {"r²SCAN": 1.195, "LDA": 1.175, "PBE0": 1.195, "ωB97M-V": 1.196, "Hartree–Fock": 1.237, "MP2": 1.188, "CCSD(T)": 1.196, "ZBL": 1.275, "Kr–C": 1.31, "Molière": 1.398}, "formulas'_errors_in_%_of_r²SCAN's_distance": {"ZBL": 6.7, "Kr–C": 9.6, "Molière": 17.0}, "of_the_methods_but_Hartree–Fock": {"spread_in_%_of_r²SCAN's_distance": 1.8, "against_ZBL": "all stop the atoms closer together"}}, {"energy_eV": 100, "distance_Å": {"r²SCAN": 0.921, "LDA": 0.913, "PBE0": 0.921, "ωB97M-V": 0.922, "Hartree–Fock": 0.934, "MP2": 0.916, "CCSD(T)": 0.922, "ZBL": 0.947, "Kr–C": 0.977, "Molière": 1.061}, "formulas'_errors_in_%_of_r²SCAN's_distance": {"ZBL": 2.8, "Kr–C": 6.1, "Molière": 15.2}, "of_the_methods_but_Hartree–Fock": {"spread_in_%_of_r²SCAN's_distance": 0.9, "against_ZBL": "all stop the atoms closer together"}}, {"energy_eV": 300, "distance_Å": {"r²SCAN": 0.703, "LDA": 0.7, "PBE0": 0.703, "ωB97M-V": 0.703, "Hartree–Fock": 0.707, "MP2": 0.702, "CCSD(T)": 0.703, "ZBL": 0.692, "Kr–C": 0.715, "Molière": 0.776}, "formulas'_errors_in_%_of_r²SCAN's_distance": {"ZBL": -1.5, "Kr–C": 1.7, "Molière": 10.5}, "of_the_methods_but_Hartree–Fock": {"spread_in_%_of_r²SCAN's_distance": 0.5, "against_ZBL": "all stop the atoms farther apart"}}, {"energy_eV": 1000, "distance_Å": {"r²SCAN": 0.4684, "LDA": 0.467, "PBE0": 0.4683, "ωB97M-V": 0.4685, "Hartree–Fock": 0.4697, "MP2": 0.4683, "CCSD(T)": 0.4685, "ZBL": 0.4643, "Kr–C": 0.4791, "Molière": 0.504}, "formulas'_errors_in_%_of_r²SCAN's_distance": {"ZBL": -0.9, "Kr–C": 2.3, "Molière": 7.6}, "of_the_methods_but_Hartree–Fock": {"spread_in_%_of_r²SCAN's_distance": 0.3, "against_ZBL": "all stop the atoms farther apart"}}, {"energy_eV": 3000, "distance_Å": {"r²SCAN": 0.3079, "LDA": 0.3074, "PBE0": 0.3078, "ωB97M-V": 0.3079, "Hartree–Fock": 0.3082, "MP2": 0.3078, "CCSD(T)": 0.3079, "ZBL": 0.303, "Kr–C": 0.3102, "Molière": 0.3117}, "formulas'_errors_in_%_of_r²SCAN's_distance": {"ZBL": -1.6, "Kr–C": 0.7, "Molière": 1.2}, "of_the_methods_but_Hartree–Fock": {"spread_in_%_of_r²SCAN's_distance": 0.2, "against_ZBL": "all stop the atoms farther apart"}}]}, "momentum_transfer_cross_section": {"about": "The classical scattering integral of 1 − cos θ over the impact area, at that energy in the centre-of-mass frame, by our own quadrature. A calculated curve counts only where it's positive, so the pair's attraction is left out. The nuclear stopping is the energy that the moving atom loses to one at rest, integrated over the impact area, and so is that area times half its loss in a head-on collision. It's for the elements' mean masses, and leaves out electronic stopping.", "values": [{"energy_eV": 100, "area_Å²": {"r²SCAN": 3.19, "LDA": 3.12, "PBE0": 3.19, "ωB97M-V": 3.2, "Hartree–Fock": 3.32, "MP2": 3.16, "CCSD(T)": 3.2, "ZBL": 3.4, "Kr–C": 3.62, "Molière": 4.23}, "formulas'_errors_in_%_of_r²SCAN's_area": {"ZBL": 6.5, "Kr–C": 13.4, "Molière": 32.4}, "nuclear_stopping": {"Cl on V": {"energy_in_the_laboratory_eV": 170, "eV_Å²": {"r²SCAN": 262.0, "ZBL": 279.0}}, "V on Cl": {"energy_in_the_laboratory_eV": 244, "eV_Å²": {"r²SCAN": 377.0, "ZBL": 401.0}}}}, {"energy_eV": 300, "area_Å²": {"r²SCAN": 1.89, "LDA": 1.87, "PBE0": 1.89, "ωB97M-V": 1.89, "Hartree–Fock": 1.92, "MP2": 1.88, "CCSD(T)": 1.89, "ZBL": 1.88, "Kr–C": 2.01, "Molière": 2.39}, "formulas'_errors_in_%_of_r²SCAN's_area": {"ZBL": -0.3, "Kr–C": 6.3, "Molière": 26.1}, "nuclear_stopping": {"Cl on V": {"energy_in_the_laboratory_eV": 509, "eV_Å²": {"r²SCAN": 466.0, "ZBL": 464.0}}, "V on Cl": {"energy_in_the_laboratory_eV": 731, "eV_Å²": {"r²SCAN": 669.0, "ZBL": 667.0}}}}, {"energy_eV": 1000, "area_Å²": {"r²SCAN": 0.918, "LDA": 0.912, "PBE0": 0.918, "ωB97M-V": 0.919, "Hartree–Fock": 0.924, "MP2": 0.918, "CCSD(T)": 0.919, "ZBL": 0.891, "Kr–C": 0.95, "Molière": 1.09}, "formulas'_errors_in_%_of_r²SCAN's_area": {"ZBL": -3.0, "Kr–C": 3.5, "Molière": 18.7}, "nuclear_stopping": {"Cl on V": {"energy_in_the_laboratory_eV": 1696, "eV_Å²": {"r²SCAN": 754.0, "ZBL": 731.0}}, "V on Cl": {"energy_in_the_laboratory_eV": 2437, "eV_Å²": {"r²SCAN": 1080.0, "ZBL": 1050.0}}}}, {"energy_eV": 3000, "area_Å²": {"r²SCAN": 0.414, "LDA": 0.412, "PBE0": 0.414, "ωB97M-V": 0.414, "Hartree–Fock": 0.415, "MP2": 0.414, "CCSD(T)": 0.414, "ZBL": 0.403, "Kr–C": 0.426, "Molière": 0.452}, "formulas'_errors_in_%_of_r²SCAN's_area": {"ZBL": -2.7, "Kr–C": 3.0, "Molière": 9.1}, "nuclear_stopping": {"Cl on V": {"energy_in_the_laboratory_eV": 5088, "eV_Å²": {"r²SCAN": 1020.0, "ZBL": 991.0}}, "V on Cl": {"energy_in_the_laboratory_eV": 7311, "eV_Å²": {"r²SCAN": 1460.0, "ZBL": 1420.0}}}}]}, "electronic_states": {"about": "In r²SCAN. The screening is the energy as a share of the bare nuclei's repulsion. The spin is the excess of electrons with one spin over those with the other, or 2S. Where S² is well over S(S + 1), the determinant mixes several spin states, and its spin needn't be the true ground state's. Other methods' spins are given where their lowest configuration's differs. A dipole is positive if the second atom's end is. The next configuration's energy is over the lowest's, and is given only where one that was run lies within 1 eV. It has to differ in its numbers of σ, π, δ or φ electrons, or of doubly filled orbitals.", "values": [{"distance_Å": 0.2, "screening": 0.269, "electrons": "18 σ, 18 π, 4 δ", "spin": 2, "S²": 2.02, "highest_filled_level_eV": -5.74, "dipole_D": -3.08, "starts_tried": 11}, {"distance_Å": 0.25, "screening": 0.216, "electrons": "20 σ, 16 π, 4 δ", "spin": 0, "S²": 0.0, "highest_filled_level_eV": -4.89, "dipole_D": -1.53, "next_configuration_eV": 0.79, "starts_tried": 8}, {"distance_Å": 0.3, "screening": 0.17, "electrons": "20 σ, 16 π, 4 δ", "spin": 0, "S²": 0.0, "highest_filled_level_eV": -4.53, "dipole_D": -2.11, "starts_tried": 8}, {"distance_Å": 0.35, "screening": 0.135, "electrons": "20 σ, 16 π, 4 δ", "spin": 0, "S²": 0.0, "highest_filled_level_eV": -4.5, "dipole_D": -2.09, "starts_tried": 8}, {"distance_Å": 0.4, "screening": 0.109, "electrons": "19 σ, 17 π, 4 δ", "spin": 2, "S²": 2.0, "highest_filled_level_eV": -4.57, "dipole_D": 0.37, "next_configuration_eV": 0.39, "starts_tried": 12}, {"distance_Å": 0.45, "screening": 0.0894, "electrons": "18 σ, 18 π, 4 δ", "spin": 2, "S²": 2.01, "highest_filled_level_eV": -4.94, "dipole_D": 4.43, "starts_tried": 13}, {"distance_Å": 0.5, "screening": 0.0739, "electrons": "18 σ, 18 π, 4 δ", "spin": 2, "S²": 2.01, "highest_filled_level_eV": -5.6, "dipole_D": 2.91, "starts_tried": 10}, {"distance_Å": 0.6, "screening": 0.0527, "electrons": "18 σ, 18 π, 4 δ", "spin": 2, "S²": 2.01, "highest_filled_level_eV": -5.72, "dipole_D": 0.14, "starts_tried": 11}, {"distance_Å": 0.7, "screening": 0.0378, "electrons": "18 σ, 18 π, 4 δ", "spin": 2, "S²": 2.01, "highest_filled_level_eV": -5.77, "dipole_D": 0.85, "starts_tried": 19}, {"distance_Å": 0.8, "screening": 0.0259, "electrons": "19 σ, 18 π, 3 δ", "spin": 4, "S²": 6.0, "highest_filled_level_eV": -5.25, "dipole_D": 1.81, "spin_in_other_methods": {"MP2": 0}, "next_configuration_eV": 0.88, "starts_tried": 17}, {"distance_Å": 0.9, "screening": 0.0177, "electrons": "20 σ, 18 π, 2 δ", "spin": 4, "S²": 6.01, "highest_filled_level_eV": -4.52, "dipole_D": 2.17, "spin_in_other_methods": {"LDA": 2, "MP2": 0}, "next_configuration_eV": 0.15, "starts_tried": 25}, {"distance_Å": 1.0, "screening": 0.0123, "electrons": "20 σ, 18 π, 2 δ", "spin": 4, "S²": 6.01, "highest_filled_level_eV": -4.25, "dipole_D": 1.69, "spin_in_other_methods": {"Hartree–Fock": 6}, "next_configuration_eV": 0.74, "starts_tried": 19}, {"distance_Å": 1.1, "screening": 0.00892, "electrons": "20 σ, 18 π, 2 δ", "spin": 6, "S²": 12.0, "highest_filled_level_eV": -4.43, "dipole_D": 0.73, "spin_in_other_methods": {"LDA": 4, "PBE0": 4, "ωB97M-V": 4, "MP2": 4, "CCSD(T)": 4}, "next_configuration_eV": 0.12, "starts_tried": 24}, {"distance_Å": 1.2, "screening": 0.00624, "electrons": "22 σ, 16 π, 2 δ", "spin": 0, "S²": 1.0, "highest_filled_level_eV": -3.94, "dipole_D": 0.52, "spin_in_other_methods": {"LDA": 2, "PBE0": 2, "ωB97M-V": 2, "Hartree–Fock": 2, "MP2": 2, "CCSD(T)": 2}, "next_configuration_eV": 0.4, "starts_tried": 22}, {"distance_Å": 1.3, "screening": 0.00417, "electrons": "22 σ, 16 π, 2 δ", "spin": 0, "S²": 1.0, "highest_filled_level_eV": -3.69, "dipole_D": 0.94, "spin_in_other_methods": {"LDA": 2, "PBE0": 2, "ωB97M-V": 2, "Hartree–Fock": 2, "MP2": 2, "CCSD(T)": 2}, "next_configuration_eV": 0.35, "starts_tried": 29}, {"distance_Å": 1.4, "screening": 0.00261, "electrons": "22 σ, 16 π, 2 δ", "spin": 0, "S²": 1.0, "highest_filled_level_eV": -3.71, "dipole_D": 1.08, "spin_in_other_methods": {"LDA": 2, "PBE0": 2, "ωB97M-V": 2, "Hartree–Fock": 2, "MP2": 2, "CCSD(T)": 2}, "next_configuration_eV": 0.15, "starts_tried": 29}, {"distance_Å": 1.5, "screening": 0.0014, "electrons": "21 σ, 17 π, 2 δ", "spin": 4, "S²": 6.01, "highest_filled_level_eV": -3.27, "dipole_D": 1.29, "spin_in_other_methods": {"LDA": 2, "PBE0": 2, "ωB97M-V": 2, "Hartree–Fock": 2, "CCSD(T)": 2}, "next_configuration_eV": 0.16, "starts_tried": 23}, {"distance_Å": 1.6, "screening": 0.00044, "electrons": "21 σ, 17 π, 2 δ", "spin": 4, "S²": 6.02, "highest_filled_level_eV": -3.42, "dipole_D": 1.48, "spin_in_other_methods": {"LDA": 2, "ωB97M-V": 2, "CCSD(T)": 2}, "next_configuration_eV": 0.31, "starts_tried": 22}, {"distance_Å": 1.8, "screening": -0.000815, "electrons": "21 σ, 17 π, 2 δ", "spin": 4, "S²": 6.02, "highest_filled_level_eV": -3.88, "dipole_D": 2.08, "next_configuration_eV": 0.16, "starts_tried": 20}, {"distance_Å": 2.0, "screening": -0.00146, "electrons": "21 σ, 17 π, 2 δ", "spin": 4, "S²": 6.02, "highest_filled_level_eV": -4.22, "dipole_D": 2.9, "next_configuration_eV": 0.04, "starts_tried": 20}]}, "convergence_with_the_basis": [{"distance_Å": 0.3, "r²SCAN_eV": {"double_zeta": 3225.2, "triple_zeta": 3193.6, "quadruple_zeta": 3192.1}, "triple_over_quadruple_in_%": 0.0}, {"distance_Å": 0.7, "r²SCAN_eV": {"double_zeta": 309.5, "triple_zeta": 304.3, "quadruple_zeta": 303.9}, "triple_over_quadruple_in_%": 0.1}, {"distance_Å": 1.2, "r²SCAN_eV": {"double_zeta": 29.81, "triple_zeta": 29.28, "quadruple_zeta": 29.21}, "triple_over_quadruple_in_%": 0.2}, {"distance_Å": 1.5, "r²SCAN_eV": {"double_zeta": 5.336, "triple_zeta": 5.246, "quadruple_zeta": 5.236}, "triple_over_quadruple_in_%": 0.2}], "against_VASP": {"about": "How close VASP's PAW files can come. These are other runs than those above: r²SCAN without spin and with Fermi smearing of 0.3 eV, for the pair and its atoms, so that both codes treat spin and occupations alike. The values are free energies. VASP had its PBE-made files, a cubic box of 11 Å and the stated cutoff. Its error is against PySCF with all electrons, and includes those of its frozen cores, its overlapping spheres, its cutoff and its box, and that of PySCF's basis. The box's reached 3.5% in tests with Cs, at 3 eV. VASP's error is given as a percentage only where the all-electron repulsion is over 3 eV. A null is a run that didn't converge or finish, as VASP's may not where its spheres overlap far.", "values": [{"distance_Å": 0.8, "all_electrons_eV": 181.1, "VASP_eV": {"Cl and V at 400 eV": 100.1, "Cl and V_pv at 400 eV": 120.7, "Cl_h and V_sv_GW at 900 eV": 143.2}, "error_in_%": {"Cl and V at 400 eV": -44.7, "Cl and V_pv at 400 eV": -33.4, "Cl_h and V_sv_GW at 900 eV": -20.9}}, {"distance_Å": 0.9, "all_electrons_eV": 108.4, "VASP_eV": {"Cl and V at 400 eV": 74.44, "Cl and V_pv at 400 eV": 80.38, "Cl_h and V_sv_GW at 900 eV": 91.79}, "error_in_%": {"Cl and V at 400 eV": -31.3, "Cl and V_pv at 400 eV": -25.9, "Cl_h and V_sv_GW at 900 eV": -15.3}}, {"distance_Å": 1.0, "all_electrons_eV": 67.81, "VASP_eV": {"Cl and V at 400 eV": 56.06, "Cl and V_pv at 400 eV": 56.06, "Cl_h and V_sv_GW at 900 eV": 60.84}, "error_in_%": {"Cl and V at 400 eV": -17.3, "Cl and V_pv at 400 eV": -17.3, "Cl_h and V_sv_GW at 900 eV": -10.3}}, {"distance_Å": 1.1, "all_electrons_eV": 44.09, "VASP_eV": {"Cl and V at 400 eV": 42.08, "Cl and V_pv at 400 eV": 39.66, "Cl_h and V_sv_GW at 900 eV": 41.18}, "error_in_%": {"Cl and V at 400 eV": -4.6, "Cl and V_pv at 400 eV": -10.0, "Cl_h and V_sv_GW at 900 eV": -6.6}}, {"distance_Å": 1.2, "all_electrons_eV": 27.34, "VASP_eV": {"Cl and V at 400 eV": 29.71, "Cl and V_pv at 400 eV": 26.53, "Cl_h and V_sv_GW at 900 eV": 26.48}, "error_in_%": {"Cl and V at 400 eV": 8.6, "Cl and V_pv at 400 eV": -3.0, "Cl_h and V_sv_GW at 900 eV": -3.2}}, {"distance_Å": 1.3, "all_electrons_eV": 16.14, "VASP_eV": {"Cl and V at 400 eV": 18.96, "Cl and V_pv at 400 eV": 16.52, "Cl_h and V_sv_GW at 900 eV": 15.92}, "error_in_%": {"Cl and V at 400 eV": 17.5, "Cl and V_pv at 400 eV": 2.4, "Cl_h and V_sv_GW at 900 eV": -1.3}}, {"distance_Å": 1.4, "all_electrons_eV": 8.6, "VASP_eV": {"Cl and V at 400 eV": 10.63, "Cl and V_pv at 400 eV": 9.165, "Cl_h and V_sv_GW at 900 eV": 8.527}, "error_in_%": {"Cl and V at 400 eV": 23.6, "Cl and V_pv at 400 eV": 6.6, "Cl_h and V_sv_GW at 900 eV": -0.9}}, {"distance_Å": 1.5, "all_electrons_eV": 3.514, "VASP_eV": {"Cl and V at 400 eV": 4.701, "Cl and V_pv at 400 eV": 3.945, "Cl_h and V_sv_GW at 900 eV": 3.469}, "error_in_%": {"Cl and V at 400 eV": 33.8, "Cl and V_pv at 400 eV": 12.3, "Cl_h and V_sv_GW at 900 eV": -1.3}}, {"distance_Å": 1.6, "all_electrons_eV": 0.129, "VASP_eV": {"Cl and V at 400 eV": 0.748, "Cl and V_pv at 400 eV": 0.387, "Cl_h and V_sv_GW at 900 eV": 0.095}}, {"distance_Å": 1.8, "all_electrons_eV": -3.42, "VASP_eV": {"Cl and V at 400 eV": -3.296, "Cl and V_pv at 400 eV": -3.341, "Cl_h and V_sv_GW at 900 eV": -3.442}}, {"distance_Å": 2.0, "all_electrons_eV": -4.6, "VASP_eV": {"Cl and V at 400 eV": -4.598, "Cl and V_pv at 400 eV": -4.576, "Cl_h and V_sv_GW at 900 eV": -4.615}}]}, "notes_on_the_results": {"doubts": ["At 0.5, 1.5, 1.6, 1.8, 2 Å a coupled-cluster amplitude is over 0.25, so one determinant describes the pair poorly, and MP2 and CCSD(T) are less sure there."]}, "run_times": ["a free atom's levels in PySCF, in r²SCAN and then Hartree–Fock, to choose its frozen core, 2 runs (1 atoms): 2 to 5 s each on 16 vCPUs (AMD EPYC).", "all-electron runs of a free atom in PySCF: a search of its configurations in r²SCAN, and then LDA, PBE0, ωB97M-V, Hartree–Fock, MP2 and CCSD(T), 2 runs (1 atoms): 9 to 184 s each on 16 vCPUs (AMD EPYC, Intel Xeon).", "all-electron runs of the pair at each distance in PySCF: a search of its configurations in r²SCAN, and then LDA, PBE0, ωB97M-V, Hartree–Fock, MP2 and CCSD(T) (2 atoms): 3,176 s on 16 vCPUs (AMD EPYC).", "a search of the pair's configurations, in all-electron Hartree–Fock in PySCF (2 atoms): 1,059 s on 16 vCPUs (AMD EPYC).", "all-electron runs of a free atom in PySCF, from each high-spin filling of its s and d orbitals: r²SCAN, LDA, PBE0, ωB97M-V, Hartree–Fock, MP2 and CCSD(T) (1 atoms): 88 s on 16 vCPUs (AMD EPYC).", "all-electron r²SCAN single points without spin in PySCF, of the pair and its atoms (2 atoms): 74 s on 16 vCPUs (AMD EPYC)."]}